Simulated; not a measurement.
{"formula": "Li2SrHgF8", "space_group": "P-1", "property": "spin–orbit splittings at the band edges", "method": {"name": "r²SCAN with spin–orbit coupling", "program": "dft", "known_error": "In our tests on 11 semiconductors with no atom heavier than tellurium, r²SCAN's split-off energies were typically 5% under the measured ones (in Carrier and Wei, arXiv:cond-mat/0403409), while its gaps are usually too narrow, and its spin splittings have had only one test against measurement (Sakano et al., arXiv:1205.3005)."}, "notes": ["The bands, and so the gap, were made self-consistent with spin–orbit coupling, with no atom moved.", "The crystal has an inversion, which with time reversal keeps every level twofold, so no band's spins are split.", "Coordinates of k are in the reciprocal axes of the conventional cell."], "caution": "The crystal's structure or ground state is in some doubt; see the notes after the results.", "values": {"r²SCAN_gap_without_the_coupling_eV": 0.58, "r²SCAN_gap_with_the_coupling_eV": 0.62, "valence_top_at": "zone-boundary point k = (0.5, 0.5, 0.5)", "conduction_bottom_at": "near k = (0.3, −0.45, 0.15)", "valence_spin_splitting_meV": 0, "valence_spin_splitting_coefficient_α_eV_Å": 0, "conduction_spin_splitting_meV": 0, "conduction_spin_splitting_coefficient_α_eV_Å": 0}, "structure": {"cell": {"a": 3.982, "b": 5.38, "c": 7.999, "alpha": 75.84, "beta": 83.62, "gamma": 90.52}, "sites": [["Li", "2i", 0.469, 0.3914, 0.1669], ["Sr", "1a", 0, 0, 0], ["Hg", "1b", 0, 0, 0.5], ["F", "2i", 0.1378, 0.8068, 0.3293], ["F", "2i", 0.0638, 0.7124, 0.7967], ["F", "2i", 0.4, 0.229, 0.4233], ["F", "2i", 0.4943, 0.7295, 0.0442]], "relaxed_in": "r²SCAN", "starting_structure": "a calculated one from the Alexandria database"}, "ground_state": {"method": "r²SCAN", "program": "dft", "energy_above_hull_meV_per_atom": 63, "magnetic_order": "none"}, "notes_on_the_results": {"notes": ["Without the coupling, neither edge is a threefold level that lies clear of the other bands, so no split-off energy is given.", "The remaining notes are on the crystal's structure and ground state.", "The crystal's relaxation moved far from the starting structure.", "At its size, the gap in r²SCAN is typically 20 to 40% too narrow, by our tests, and can be under half the real one."]}, "run_times": {"this_property": ["r²SCAN+SOC single point with band energies (12 atoms, 96 k-points, with a search for the band edges over many further k-points): 23 s on 16 vCPUs (Intel Xeon)."]}}